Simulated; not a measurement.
{"formula": "K3SmAs2S8", "space_group": "C2/c", "property": "relaxed structure and ground state", "method": {"name": "vdW-DF2", "program": "VASP 6.6.1", "in_general": "The crystal is relaxed with density functional theory in VASP, a plane-wave PAW code, using vdW-DF2, a nonlocal van der Waals functional, with spin. DFT starts from a learned potential's guess (PET-MAD or PET-OMat) where that lies near the starting structure, and from the starting structure too where the guess goes far. A few collinear magnetic orders are tried wherever a moment survives, and the relaxation keeps the starting symmetry unless such an order lowers it. All this is at 0 K, for perfectly ordered crystals, without zero-point energy, spin–orbit coupling or a Hubbard U. VASP gives the energies, forces and stresses, and our own optimiser moves the atoms and the cell, with the stress corrected for the finite cutoff.", "caveats": ["Sm's empty 4f level may really lie below the conduction band, and narrow the gap.", "Holding 4f in the core can leave false steps in formation energy against La and Lu, which keep it in the valence. We haven't measured them in vdW-DF2. A frozen 4f shell overstates the lanthanides' contraction. In our r²SCAN tests against measured cells, insulators' volumes were typically 2% too large with Pr or Nd and 1 to 2% too small with Dy to Tm, against 0.5% too large with Y, La or Lu.", "Our PAW files hold the 4f electrons of Sm in the core, as those of a trivalent ion, so its 4f moments and levels are left out unless a method treats that shell by name."]}, "notes": ["Sm is calculated as trivalent, with its 4f electrons held in the core, so their moment and levels are left out."], "structure": {"cell": {"a": 10.624, "b": 19.367, "c": 8.922, "beta": 115.94}, "sites": [["K", "4a", 0, 0, 0], ["K", "4e", 0, 0.2389, 0.25], ["K", "4e", 0, 0.4962, 0.25], ["Sm", "4e", 0, 0.742, 0.25], ["As", "8f", 0.2207, 0.3787, 0.1056], ["S", "8f", 0.0111, 0.358, 0.5151], ["S", "8f", 0.1801, 0.1759, 0.6472], ["S", "8f", 0.201, 0.172, 0.065], ["S", "8f", 0.2448, 0.0092, 0.8712]], "relaxed_in": "vdW-DF2", "starting_structure": "a measured one from the Crystallography Open Database", "before_relaxation": {"space_group": "C2/c", "cell": {"a": 10.374, "b": 18.823, "c": 8.848, "beta": 117.01}, "sites": [["K", "4a", 0, 0, 0], ["K", "4e", 0, 0.2362, 0.25], ["K", "4e", 0, 0.495, 0.25], ["Sm", "4e", 0, 0.743, 0.25], ["As", "8f", 0.218, 0.3769, 0.104], ["S", "8f", 0.0129, 0.3562, 0.5177], ["S", "8f", 0.1835, 0.1768, 0.6524], ["S", "8f", 0.2008, 0.1718, 0.0593], ["S", "8f", 0.2461, 0.0115, 0.8716]]}}, "values": {"volume_Å3_per_atom": 29.48, "density_g_per_cm3": 2.71, "formation_energy_eV_per_atom": -1.007, "band_gap_eV": 1.23, "least_direct_gap_eV": 1.4, "magnetic_order_without_4f_moments": "none"}, "measured": ["Measured at 220 K: a = 10.374 Å, b = 18.823 Å, c = 8.848 Å and β = 117.01° (Wu et al., Inorganic Chemistry, 2006; COD 4332844). The relaxed volume is 7.2% larger. In the measured cell, the relaxed fractional coordinates put every atom within 0.06 Å of its measured place."], "notes_on_the_results": {"notes": ["Relaxed K₃SmAs₂S₈: space group C2/c, 28 atoms in the primitive cell, 29.48 Å³ per atom, 2.71 g/cm³", "Neighbours: K1 has 8 S (4 at 3.20 to 3.28 and 4 at 3.85 to 3.86 Å). K2 and K3 have 8 S at 3.27 to 3.55 Å. Sm has 8 S at 2.89 to 3.17 Å. As has 4 S (1 at 2.20 and 3 at 2.25 Å) [AsS₄ tetrahedron, angles 104 to 113°]. S1 and S2 have 1 As at 2.25 Å, 1 Sm at 2.89 to 2.93 Å and 3 K at 3.27 to 3.85 Å. S3 has 1 As at 2.25 Å, 2 Sm at 3.16 and 3.17 Å and 2 K at 3.47 and 3.86 Å. S4 has 1 As at 2.20 Å and 4 K at 3.20 to 3.33 Å. The shortest K–As distance is 3.86 Å.", "DFT ends in this structure both from the starting structure and from a learned potential's guess.", "Formation energy: −1.007 eV per atom, from bcc K (space group Im-3m), rhombohedral Sm (space group R-3m), grey As (space group R-3m) and orthorhombic S₈ (space group Fddd).", "Holding 4f in the core can leave false steps in formation energy against La and Lu, which keep it in the valence. We haven't measured them in vdW-DF2. A frozen 4f shell overstates the lanthanides' contraction. In our r²SCAN tests against measured cells, insulators' volumes were typically 2% too large with Pr or Nd and 1 to 2% too small with Dy to Tm, against 0.5% too large with Y, La or Lu. Sm's empty 4f level may really lie below the conduction band, and narrow the gap.", "Magnetism: no moments survive from a start with parallel spins. Sm's 4f moment is left out, since its 4f electrons are held in the core.", "Band gap (vdW-DF2): 1.23 eV, indirect, from the zone-boundary point k = (0, 1, 0) to Γ. The least direct gap is 1.40 eV, at Γ. Here k is in the reciprocal axes of the conventional cell."]}, "run_times": {"this_calculation": ["The learned potential PET-OMat, first guess at the structure, which DFT may not use (28 atoms): 13 s on 4 vCPUs (AMD EPYC).", "VASP, vdW-DF2 single point, 3 runs (28 atoms): from 77 s (6 k-points, spin-polarised, light settings) to 2.8 min (36 k-points) on 32 vCPUs (AMD EPYC), summing to 6.2 min.", "The learned potential PET-OMat, finite-difference Hessian to precondition DFT's relaxation, 2 runs (28 atoms): 11 to 15 s each on 4 vCPUs (AMD EPYC).", "VASP, vdW-DF2 relaxation, 2 runs (28 atoms, 5 steps): 4.0 min (4 k-points) and 5.8 min (6 k-points) on 32 vCPUs.", "VASP, vdW-DF2 single point with band energies (28 atoms, 16 k-points, bands at 55 k-points): 6.5 min on 32 vCPUs (AMD EPYC).", "Together these used 12 vCPU-hours."]}}